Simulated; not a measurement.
{"molecule": "SiHFBrI", "what": "The cross section and rate for the ionisation of bromofluoroiodosilane by electrons, with its polarisability, in the gas", "formula": "HBrFISi", "about": "Each species is calculated as one molecule in vacuum, in its lowest form found. Molecules are chosen to fill series, and some have never been made.", "method": {"structure": "The lowest form found of the neutral, a singlet, from starts that the learned potential OrbMol-v2 proposed. It was relaxed in ωB97X-D3(BJ), in PySCF.", "cross_section": "The binary-encounter-Bethe (BEB) model of Kim and Rudd (Phys. Rev. A 50, 3954), a formula with no fitted constant, on the binding and kinetic energies of Hartree–Fock orbitals from PySCF 2.15.1. Those are in def2-TZVP. The level with the largest share (92%) of the orbital that ωB97X-D3(BJ)'s ion lacks is moved to ωB97M-V's vertical ionisation energy, as is any that lies above that, and the others keep Hartree–Fock's energies, which are often too deep. The rates depend strongly on those levels, so they're rougher than the peak. It's the total over all the ions that a collision gives, but leaves out excitation followed by autoionisation. Orbitals of like energies are listed together. Atoms beyond Ne have that basis uncontracted, and SBKJC core potentials, after Huo and Kim (Chem. Phys. Lett. 319, 576). Ionisation from those cores is left out.", "on_G₀W₀'s_levels": "The same sum, on ωB97X-D3(BJ)'s orbitals in that basis, with their binding energies from PySCF's G₀W₀ (density-fitted, by analytic continuation), and with no level moved. Each estimates a band of the photoelectron spectrum, without spin–orbit coupling, though beyond about 20 eV a real band often breaks up into satellites. Levels that DFT puts deeper than 40 eV only keep DFT's energies, and are marked so. A level's make-up is Löwdin's, in the free atoms' orbitals.", "dipole_and_polarisability": "ωB97M-V without its VV10 term, in PySCF, with all electrons in x2c-TZVPPall and diffuse functions. The polarisability is the electronic part alone, from the dipole in small static fields."}, "checks_against_measurements": ["On 13 measured peak cross sections of main-group molecules (etchants, CO2 and halides of Si, Ga, Ge and Sn), BEB on Hartree–Fock's levels is off by a mean of 1.54 Å² (20.6%), and it misses the limits that were set beforehand (20% in values, 50% in their differences, and 85% of those with the right sign). Its mean signed error is -9.8%, and its largest is 3.71 Å². Its differences between related molecules are 38% off, and 10 of the 11 that are clearly not zero have the right sign. On those 13, BEB on G₀W₀'s levels is off by 22.7%, and misses the limits too. On 7 more (alcohols, oxides of nitrogen and C2H2), which are too few to judge, the two are off by 12.5% and 20.6%, or 16.1% and 19.5% with a rough value for SiMe4.", "The rates, and the cross sections away from the peak, aren't checked.", "On 240 measured photoelectron bands up to 20 eV, of 50 small closed-shell molecules with no metal (matched in order), G₀W₀ is off by a mean of 0.24 eV (1.6%) and at most 1.0 eV, which passes the limit of 3% that was set beforehand. On 58 measured first bands of closed shells, many with heavy atoms, G₀W₀ is off by a mean of 0.15 eV (1.3%) and at most 0.5 eV, which passes the limit of 3% that was set beforehand. Radicals' aren't checked.", "On 16 measured polarisabilities (of hydrides, halides, three metallocenes and OsO4), ωB97M-V is off by a mean of 0.31 Å³ (3.6%), which passes the limit of 6% that was set beforehand, as do its trends. It had no case like this one, so this counts as unchecked."], "vertical_ionisation_energy_eV": {"ωB97M-V": 10.12, "PBE0-D3(BJ)": 9.99, "r²SCAN-D4": 9.9, "B2GP-PLYP-D3(BJ)": 10.11, "CCSD(T)": 10.18}, "Hartree–Fock_orbitals_[binding_eV,kinetic_eV,electrons]": [[10.7, 14.4, 2, "moved to the ionisation energy"], [10.8, 13.8, 2], [11.8, 18.0, 2], [12.2, 18.3, 2], [13.3, 18.6, 2], [14.2, 21.2, 2], [17.4, 31.3, 2], [18.9, 76.2, 4], [21.3, 61.0, 2], [25.3, 10.9, 2], [29.0, 12.9, 2], [44.0, 102.3, 2], [716.0, 1013.4, 2]], "BEB_cross_section_Å²": {"12 eV": 0.576, "15 eV": 2.43, "20 eV": 5.39, "30 eV": 9.22, "50 eV": 11.9, "70 eV": 12.2, "100 eV": 11.6, "200 eV": 8.87, "500 eV": 5.08, "1000 eV": 3.05}, "its_peak": {"eV": 65, "Å²": 12.3}, "BEB_rate_coefficient_for_Maxwellian_electrons_m³_per_s": {"kT = 2 eV": {"value": 3.6e-16, "with_the_methods'_highest_and_lowest_ionisation_energies": [3.5e-16, 3.8e-16]}, "kT = 3 eV": {"value": 3e-15, "with_the_methods'_highest_and_lowest_ionisation_energies": [3e-15, 3.1e-15]}, "kT = 5 eV": {"value": 1.9e-14, "with_the_methods'_highest_and_lowest_ionisation_energies": [1.9e-14, 2e-14]}, "kT = 10 eV": {"value": 9.4e-14, "with_the_methods'_highest_and_lowest_ionisation_energies": [9.4e-14, 9.6e-14]}}, "on_G₀W₀'s_levels": {"G₀W₀_levels_[binding_eV,kinetic_eV,electrons,make-up]": [[10.5, 14.8, 4, "87% I 5p"], [11.4, 18.6, 2, "68% Br 4p"], [11.7, 19.1, 2, "82% Br 4p"], [12.7, 23.0, 2, "38% I 5p, 34% Br 4p"], [13.5, 28.2, 2, "37% Br 4p, 20% H 1s"], [16.1, 53.6, 2, "54% F 2p"], [16.5, 71.9, 2, "83% F 2p"], [16.7, 60.2, 2, "66% F 2p"], [19.1, 48.4, 2, "49% F 2p"], [21.9, 10.8, 2, "78% I 5s"], [24.9, 13.1, 2, "81% Br 4s"], [37.8, 102.4, 2, "86% F 2s"], [674.3, 1012.9, 2, "100% F 1s", "DFT's"]], "BEB_cross_section_Å²": {"12 eV": 0.652, "15 eV": 2.69, "20 eV": 5.86, "30 eV": 10.0, "50 eV": 12.9, "70 eV": 13.2, "100 eV": 12.5, "200 eV": 9.57, "500 eV": 5.48, "1000 eV": 3.29}, "its_peak": {"eV": 65, "Å²": 13.2}, "BEB_rate_coefficient_for_Maxwellian_electrons_m³_per_s": {"kT = 2 eV": 3.9e-16, "kT = 3 eV": 3.3e-15, "kT = 5 eV": 2.1e-14, "kT = 10 eV": 1e-13}, "agreement": "Its first level, at 10.39 eV, is within 1% of ωB97M-V's vertical ionisation energy without its spin–orbit shift. Its peak is 8% above that on Hartree–Fock's levels, and its rate at kT = 3 eV is 9% above theirs."}, "in_ωB97M-V": {"dipole_moment_D": 0.97, "mean_polarisability_Å³": 11.9}, "atoms_in_ωB97X-D3(BJ)_Å": "Si 0.000 0.000 0.000; H 1.097 -0.766 -0.602; F 0.453 1.518 0.135; Br -0.428 -0.767 2.002; I -1.957 -0.096 -1.371", "run_times": ["ωB97X-D3(BJ) relaxations of a neutral species, with its vibrations, and its single points in four functionals and with spin–orbit coupling, and its ions at that structure, its Hartree–Fock orbitals and its dipole in small fields, in PySCF (5 atoms): 392 s on 4 vCPUs (AMD EPYC).", "ωB97X-D3(BJ) single points of a neutral and its cation, with the neutral's Hartree–Fock orbitals and G0W0 levels, in PySCF (5 atoms): 39 s on 4 vCPUs (AMD EPYC)."]}